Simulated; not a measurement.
{"material": "amorphous SiO₂/largely crystalline HfO₂ with an oxide layer of 50% Sc and 50% V", "family": "dipole layers between amorphous silica and largely crystalline hafnia", "design": {"dopant": "Sc", "codopant": "V", "share": 50}, "added_cations_1e14_per_cm2": {"Sc": 3.63, "V": 3.63}, "method": "Learned potentials made this structure. NEP89 quenched the two films, and PET-MAD relaxed them, and then, with every mass set to 25 u, melted the middle of the stack at 5000 K, held it at 3200 K for 4.5 ps, cooled it to 1400 K in 9 ps and then to 100 K, and relaxed it. r²SCAN at 500 eV (PAW, Γ point, dipole correction) then relaxed it for up to 12 steps, towards 0.12 eV/Å. Atoms tagged 0 stayed where the potentials put them, and those tagged 2 moved as one body. The undoped stacks' and crystalline oxides' values were calculated beforehand in the DFT code, with the same PAW files. A threshold shift is the vacuum step of a blank, which is the same stack with a layer of HfO₂, less this stack's.", "check_against_measurements": "This method missed its check: for six elements, differences between mean shifts were 0.32 V off, where 0.25 was allowed and predicting no change gives 0.44. That supports a large change's direction, and not its size. The other quantities are unchecked. Measured with Sc alone, in other stacks: −0.05 V for a whole film of its oxide, with fixed charge taken out (Adachi et al., ECS Transactions 11(4), 157, 2007). No measured shift was compared for V.", "limits": "There is no silicon channel, gate metal or fixed charge, and the layer was put at the interface by hand. The potentials have no explicit long-range electrostatics. PET-MAD's energies favour large dipoles more than r²SCAN's do, so it probably exaggerates differences between layers. The slab's free faces can set its gap. The melt's height is fixed by an assumed volume for each oxide, which the added thickness mostly repeats.", "note": "This is one small glass. Its step scatters from glass to glass by 0.6 to 1.2 V, depending on the layer, so only the mean of many is a prediction. A state's shares are as the DFT code divides it among the atoms, and another division would give other shares.", "zero_of_the_shifts": "The blank only adds HfO₂ to HfO₂, which should shift nothing, yet its vacuum step lies 0.26 ± 0.05 V from that of the stack with no layer, for an unknown cause. So the zero of these shifts is unsure by about that much, and those from the blank were mostly more negative than the measured ones. This layer's mean shift is negative from the blank and positive from the stack with no layer, so the calculation doesn't show which way it moves a threshold.", "threshold_shift_of_all_cells_V": {"mean": -0.174, "standard_error": 0.071, "cells": 126, "mean_from_the_stack_with_no_layer": 0.092}, "r2SCAN": {"vacuum_step_hafnia_less_silica_eV": -1.173, "slab_gap_eV": 2.191, "highest_filled_state_shares": {"O": 0.95, "Si": 0.0, "Hf": 0.05, "V": 0.0, "Sc": 0.0}, "lowest_empty_state_shares": {"O": 0.27, "Si": 0.01, "Hf": 0.01, "V": 0.71, "Sc": 0.0}, "threshold_shift_V": 0.157, "largest_force_left_eV_per_angstrom": 0.09, "dopants": {"Sc": {"effective_coordination_number": 4.49, "oxygen_bond_angstrom": 2.036, "share_of_its_oxygens_on_Si": 0.33, "share_of_its_oxygens_on_Hf": 0.61}, "V": {"effective_coordination_number": 3.63, "oxygen_bond_angstrom": 1.714, "share_of_its_oxygens_on_Si": 0.27, "share_of_its_oxygens_on_Hf": 0.33}}, "Si_O_Si_bridges": 42, "oxygens_on_one_Si": 13, "O_O_bonds": 0}, "structure_from_the_learned_potentials": {"cell_angstrom": [10.5, 10.5, 29.0], "elements": "O Si O O O Si Si Si Si O O Si O O O O Si O O O O O O Si O Si O O O O O Si O O O O Si O O Si O O Si O Si Si O O O Si Si Si Si O Si Si O Si O O O Si Si O O O O O O O O O O Hf O O O Hf Hf Hf O O O Hf O O O O Hf Hf Hf Hf O Hf Hf O O O O O Hf Hf O O O Hf Hf Hf O O O O O O O Hf O O O O O O O Hf O O Hf Hf Hf O O Hf O O O O Hf O O O O O O Hf O O O V O O O Sc Sc V O O O V O Sc O O O Sc O V O O", "tags": "100111011111110000011000110101110111101010111000010100011101000001110001222211122121211111112122112221212221222211121112211212122111221122112212111111111111111111111111", "positions_angstrom": [[4.873, 10.141, 11.791], [4.524, 10.298, 5.699], [1.972, 4.996, 6.245], [3.294, 10.499, 9.719], [9.464, 3.94, 10.899], [4.542, 3.835, 12.132], [3.104, 3.962, 6.816], [10.225, 9.474, 13.248], [5.896, 9.175, 11.01], [0.796, 8.074, 10.361], [5.345, 5.244, 12.314], [1.599, 7.864, 11.731], [2.644, 1.138, 12.15], [7.309, 9.844, 11.335], [4.598, 0.019, 7.337], [3.506, 0.895, 5.036], [0.924, 6.164, 6.711], [7.426, 4.479, 6.092], [9.435, 8.549, 8.409], [4.469, 6.904, 16.872], [9.816, 9.984, 11.796], [1.912, 10.171, 6.641], [0.801, 6.593, 8.28], [9.848, 1.529, 6.044], [0.603, 8.081, 13.041], [5.927, 6.112, 11.081], [3.828, 8.836, 5.475], [3.364, 3.745, 18.246], [4.62, 3.964, 6.148], [3.031, 4.135, 12.698], [4.89, 6.016, 9.824], [10.334, 7.45, 9.232], [3.237, 8.404, 7.994], [8.577, 3.823, 13.473], [3.616, 3.755, 15.253], [2.229, 6.424, 12.02], [3.322, 10.436, 11.37], [7.57, 10.186, 7.293], [8.694, 3.561, 16.353], [2.565, 8.672, 6.52], [8.477, 1.715, 11.822], [9.697, 3.078, 6.45], [8.683, 0.214, 17.555], [6.061, 7.646, 11.543], [2.543, 5.536, 13.365], [2.15, 1.126, 5.919], [9.974, 0.565, 7.357], [9.91, 5.659, 6.327], [6.497, 2.114, 6.68], [4.698, 4.531, 9.197], [7.138, 0.727, 6.109], [8.578, 0.279, 11.128], [8.919, 4.444, 6.798], [8.658, 4.427, 8.417], [4.135, 9.626, 8.622], [8.675, 4.987, 9.944], [5.457, 9.101, 9.436], [9.283, 3.058, 12.256], [6.092, 4.233, 8.295], [2.657, 9.027, 11.824], [2.488, 2.455, 6.815], [8.942, 10.105, 8.175], [6.124, 3.7, 6.751], [1.508, 7.546, 6.037], [8.492, 1.073, 5.264], [7.243, 5.306, 10.609], [8.809, 0.406, 9.556], [9.357, 6.444, 9.994], [3.309, 4.565, 8.281], [6.03, 0.002, 5.163], [0.724, 1.404, 5.187], [4.572, 3.518, 10.509], [3.474, 2.672, 22.146], [5.224, 3.789, 22.427], [10.477, 5.199, 21.945], [5.217, 5.16, 23.896], [9.319, 5.715, 15.264], [7.059, 0.205, 19.873], [6.978, 5.41, 19.826], [6.977, 1.206, 23.537], [6.974, 10.449, 21.955], [8.674, 3.986, 20.248], [1.723, 10.409, 23.909], [5.174, 2.731, 18.272], [6.971, 7.923, 22.138], [5.276, 1.278, 19.679], [0.275, 3.714, 18.437], [3.498, 1.109, 15.022], [10.487, 0.21, 19.835], [3.468, 0.119, 19.692], [8.782, 3.013, 18.376], [10.35, 5.313, 19.834], [3.462, 5.2, 21.945], [10.073, 3.876, 14.844], [8.727, 3.787, 22.43], [8.72, 5.162, 23.897], [0.506, 0.032, 14.103], [5.236, 3.888, 20.166], [8.729, 10.41, 23.907], [5.224, 10.41, 23.91], [5.221, 9.04, 22.437], [3.519, 5.141, 19.848], [3.471, 10.448, 21.953], [9.012, 8.684, 14.049], [10.476, 2.672, 22.148], [3.467, 6.451, 23.531], [1.724, 3.79, 22.434], [1.69, 2.523, 17.684], [10.476, 10.45, 21.949], [10.47, 7.924, 22.141], [5.228, 2.352, 23.956], [1.716, 7.603, 23.96], [3.623, 9.32, 18.133], [8.562, 6.578, 20.393], [3.61, 1.282, 17.71], [3.475, 1.203, 23.537], [1.216, 7.439, 16.469], [9.927, 1.372, 17.767], [1.74, 9.409, 20.186], [1.727, 2.352, 23.964], [5.222, 7.6, 23.959], [1.733, 10.181, 16.569], [7.502, 9.556, 18.209], [6.969, 6.453, 23.526], [8.806, 1.328, 20.096], [6.967, 5.198, 21.941], [7.798, 5.454, 16.595], [8.722, 9.04, 22.433], [10.476, 1.201, 23.537], [8.982, 5.506, 18.18], [1.694, 4.469, 20.378], [8.755, 7.833, 18.824], [6.978, 2.673, 22.143], [8.717, 7.602, 23.958], [5.649, 2.471, 16.229], [1.676, 1.332, 19.414], [1.72, 9.04, 22.434], [3.47, 7.923, 22.147], [7.463, 1.415, 18.03], [5.221, 6.379, 20.18], [1.721, 5.16, 23.907], [8.725, 2.353, 23.964], [8.708, 9.256, 20.37], [10.47, 6.454, 23.53], [3.634, 6.411, 14.263], [6.808, 4.095, 18.115], [6.337, 8.571, 15.129], [4.883, 7.124, 15.331], [0.207, 2.752, 13.052], [5.248, 9.3, 20.23], [9.928, 9.56, 18.175], [1.694, 8.13, 18.207], [4.966, 7.76, 18.817], [3.331, 10.28, 16.422], [8.394, 10.463, 15.952], [3.915, 8.979, 15.52], [0.225, 7.156, 19.157], [4.589, 2.542, 14.906], [6.86, 6.884, 18.298], [1.683, 1.564, 13.839], [8.548, 7.698, 16.521], [1.06, 2.682, 15.737], [5.155, 2.751, 13.187], [0.231, 7.065, 14.98], [3.03, 6.843, 18.993], [7.942, 8.858, 15.453], [6.22, 6.037, 15.316], [1.156, 5.337, 14.209]]}, "structure_after_r2SCAN": {"cell_angstrom": [10.5, 10.5, 29.0], "elements": "O Si O O O Si Si Si Si O O Si O O O O Si O O O O O O Si O Si O O O O O Si O O O O Si O O Si O O Si O Si Si O O O Si Si Si Si O Si Si O Si O O O Si Si O O O O O O O O O O Hf O O O Hf Hf Hf O O O Hf O O O O Hf Hf Hf Hf O Hf Hf O O O O O Hf Hf O O O Hf Hf Hf O O O O O O O Hf O O O O O O O Hf O O Hf Hf Hf O O Hf O O O O Hf O O O O O O Hf O O O V O O O Sc Sc V O O O V O Sc O O O Sc O V O O", "tags": "100111011111110000011000110101110111101010111000010100011101000001110001222211122121211111112122112221212221222211121112211212122111221122112212111111111111111111111111", "positions_angstrom": [[4.883, 10.245, 11.755], [4.524, 10.298, 5.699], [1.972, 4.996, 6.245], [3.282, 10.518, 9.687], [9.331, 3.91, 10.855], [4.466, 3.82, 12.064], [3.104, 3.962, 6.816], [10.178, 9.503, 13.2], [5.846, 9.174, 11.024], [0.776, 8.195, 10.306], [5.295, 5.203, 12.284], [1.609, 7.887, 11.639], [2.486, 1.003, 12.121], [7.313, 9.732, 11.308], [4.598, 0.019, 7.337], [3.506, 0.895, 5.036], [0.924, 6.164, 6.711], [7.426, 4.479, 6.092], [9.435, 8.549, 8.409], [4.17, 6.918, 16.688], [9.792, 10.044, 11.755], [1.912, 10.171, 6.641], [0.801, 6.593, 8.28], [9.848, 1.529, 6.044], [0.68, 8.202, 12.98], [5.856, 6.132, 11.084], [3.828, 8.836, 5.475], [3.062, 3.744, 18.078], [4.62, 3.964, 6.148], [2.922, 4.119, 12.532], [4.838, 6.012, 9.818], [10.342, 7.465, 9.225], [3.237, 8.404, 7.994], [8.358, 3.804, 13.377], [3.394, 3.747, 15.074], [2.026, 6.362, 11.848], [3.309, 10.404, 11.331], [7.57, 10.186, 7.293], [8.406, 3.557, 16.187], [2.565, 8.672, 6.52], [8.287, 1.682, 11.781], [9.697, 3.078, 6.45], [8.327, 0.186, 17.379], [5.903, 7.654, 11.595], [2.352, 5.488, 13.196], [2.15, 1.126, 5.919], [9.974, 0.565, 7.357], [9.91, 5.659, 6.327], [6.497, 2.114, 6.68], [4.693, 4.529, 9.178], [7.138, 0.727, 6.109], [8.508, 0.257, 11.099], [8.919, 4.444, 6.798], [8.658, 4.427, 8.417], [4.135, 9.626, 8.622], [8.634, 5.027, 9.926], [5.438, 9.085, 9.443], [9.094, 3.028, 12.187], [6.092, 4.233, 8.295], [2.837, 8.88, 11.692], [2.488, 2.455, 6.815], [8.942, 10.105, 8.175], [6.124, 3.7, 6.751], [1.508, 7.546, 6.037], [8.492, 1.073, 5.264], [7.215, 5.434, 10.572], [8.757, 0.416, 9.537], [9.41, 6.438, 10.017], [3.309, 4.565, 8.281], [6.03, 0.002, 5.163], [0.724, 1.404, 5.187], [4.562, 3.488, 10.455], [3.129, 2.652, 21.97], [4.879, 3.768, 22.252], [10.132, 5.179, 21.77], [4.872, 5.139, 23.72], [9.114, 5.724, 15.142], [6.732, 0.194, 19.716], [6.645, 5.411, 19.661], [6.632, 1.186, 23.361], [6.63, 10.429, 21.779], [8.34, 3.973, 20.061], [1.378, 10.389, 23.733], [4.884, 2.722, 18.149], [6.627, 7.903, 21.962], [4.955, 1.265, 19.552], [-0.063, 3.699, 18.26], [3.262, 1.107, 14.935], [10.15, 0.181, 19.656], [3.15, 0.101, 19.542], [8.453, 2.995, 18.197], [10.017, 5.305, 19.659], [3.118, 5.179, 21.77], [9.843, 3.876, 14.742], [8.383, 3.767, 22.254], [8.376, 5.142, 23.722], [0.319, 0.1, 14.112], [4.905, 3.872, 19.994], [8.385, 10.39, 23.731], [4.88, 10.39, 23.734], [4.877, 9.02, 22.262], [3.182, 5.136, 19.676], [3.126, 10.428, 21.778], [8.989, 8.607, 13.931], [10.132, 2.652, 21.972], [3.123, 6.43, 23.355], [1.38, 3.77, 22.258], [1.416, 2.54, 17.572], [10.131, 10.43, 21.774], [10.126, 7.904, 21.965], [4.883, 2.332, 23.781], [1.372, 7.583, 23.785], [3.324, 9.307, 17.982], [8.238, 6.562, 20.235], [3.316, 1.267, 17.59], [3.131, 1.183, 23.361], [0.932, 7.444, 16.294], [9.567, 1.34, 17.581], [1.402, 9.391, 19.998], [1.382, 2.332, 23.788], [4.877, 7.58, 23.783], [1.47, 10.164, 16.442], [7.164, 9.556, 18.058], [6.624, 6.433, 23.35], [8.478, 1.299, 19.927], [6.622, 5.178, 21.766], [7.525, 5.444, 16.402], [8.378, 9.02, 22.258], [10.132, 1.181, 23.362], [8.658, 5.536, 18.004], [1.36, 4.446, 20.195], [8.419, 7.815, 18.654], [6.634, 2.653, 21.967], [8.373, 7.582, 23.782], [5.401, 2.458, 16.122], [1.341, 1.315, 19.256], [1.375, 9.02, 22.258], [3.125, 7.903, 21.971], [7.114, 1.408, 17.871], [4.876, 6.361, 20.021], [1.376, 5.14, 23.732], [8.381, 2.333, 23.788], [8.378, 9.235, 20.2], [10.125, 6.434, 23.355], [3.401, 6.419, 14.077], [6.501, 4.094, 17.951], [6.123, 8.558, 14.726], [4.611, 7.162, 15.158], [0.013, 2.74, 12.971], [4.901, 9.282, 20.07], [9.583, 9.537, 17.99], [1.374, 8.12, 18.041], [4.648, 7.743, 18.653], [3.067, 10.269, 16.302], [8.03, 10.415, 15.771], [3.703, 8.984, 15.385], [-0.104, 7.143, 18.974], [4.375, 2.516, 14.791], [6.529, 6.896, 18.166], [1.502, 1.597, 13.756], [8.139, 7.701, 16.335], [0.831, 2.697, 15.632], [5.011, 2.695, 13.103], [0.049, 7.031, 14.758], [2.704, 6.822, 18.804], [7.696, 8.822, 15.174], [5.958, 6.077, 15.168], [0.963, 5.285, 14.03]]}, "run_times": ["melt and quench of 2 cells with the learned potential PET-MAD, 64 runs (168 atoms): 1,994 to 5,073 s each on 4 vCPUs (AMD EPYC, Intel Xeon).", "r²SCAN relaxation, 128 runs (168 atoms): 128 to 999 s each on 16 vCPUs (AMD EPYC, Intel Xeon).", "HSE06 single point, 4 runs (168 atoms): 721 to 1,553 s each on 16 vCPUs (AMD EPYC, Intel Xeon)."]}